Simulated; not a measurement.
{"formula": "Mg3Rh2IrSn3", "space_group": "P-62m", "property": "Mössbauer parameters", "of": {"nucleus": "193Ir"}, "method": {"name": "r²SCAN", "program": "dft", "known_error": "These runs use's own PAW data, which differ from the ground state's."}, "notes": ["Spin–orbit coupling is left out, which can move the gradients at and beside Ir and Sn. In our tests it moved some heavy elements' by next to nothing, and Bi's in Bi₂Se₃ by over half."], "values": {"sites": {"Ir": {"isomer_shift_mm_per_s": 0.0, "quadrupole_splitting_mm_per_s": 3.82, "Vzz_1e21_V_per_m2": 24.8, "asymmetry": 0, "Vzz_axis": "along c"}}}, "structure": {"cell": {"a": 7.509, "c": 3.241}, "sites": [["Mg", "3f", 0.2794, 0, 0], ["Rh", "2c", "1/3", "2/3", 0], ["Ir", "1b", 0, 0, 0.5], ["Sn", "3g", 0.6276, 0, 0.5]], "relaxed_in": "r²SCAN", "starting_structure": "a calculated one from the Alexandria database"}, "ground_state": {"method": "r²SCAN", "program": "dft", "energy_above_hull_meV_per_atom": 92, "magnetic_order": "none"}, "notes_on_the_results": {"notes": ["The parameters are for atoms at rest. Velocities are for the γ ray of 73 keV. The splitting has the sign of eQVzz, for the ground level's tabulated quadrupole moment Q of +751 mb (Stone, IAEA, INDC(NDS)-0833, 2021).", "By Löwdin's projections in the DFT code, Ir's d orbitals hold 8.55 electrons, and dxy + dx²−y² − (dxz + dyz)/2 − dz² is +0.07, with z along the axis of Vzz. These counts move charge from anions to cations, so they compare only between sites with like neighbours, and to about 0.03 electron. A positive imbalance makes Vzz more positive, but uneven p orbitals, which aren't counted, often outweigh it.", "The isomer shift is against Ir metal, from the density at the nucleus by a straight line that is fitted to the measured shifts of 7 sites. So few sites make the known error itself unsure, and five of them are complex ions, which we calculated in salts of our own choice."]}, "run_times": {"this_property": ["r²SCAN single point with electric field gradients (9 atoms, 3,025 k-points): 70 s on 4 vCPUs (Intel Xeon).", "r²SCAN single point with electric field gradients on a coarser k-mesh as a check (9 atoms, 1,620 k-points): 1.9 min on 4 vCPUs (Intel Xeon).", "r²SCAN single point (9 atoms, 735 k-points): 41 s on 4 vCPUs (Intel Xeon).", "Together these used 15 vCPU-minutes."]}}